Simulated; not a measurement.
{"formula": "ScZn2Sn", "space_group": "P4/mmm", "property": "vacancy", "of": {"defect": "Sn vacancy", "ends_as": "Zn on Sn's site beside a vacancy of Zn", "charge": 0}, "method": {"name": "r²SCAN supercell, relaxed in a fixed cell", "program": "dft", "known_error": "In 25 pure metals the vacancy's energy was 0.3 eV from the measured one on average and up to 1.1 eV off; no alloy or metallic compound was checked, and of magnetic compounds only two oxides, whose O vacancies were 0.3 and 0.9 eV too high."}, "notes": ["It is in a supercell of 48 atoms that repeats every 10.2 Å.", "The values leave out spin–orbit coupling.", "The remaining notes are on the crystal's structure and ground state.", "r²SCAN puts grey tin, the reference for Sn, about 0.1 eV per atom too far below white tin, the metal (against the real difference in Mehl et al., arXiv:2010.07168). So a metal's formation energy can be about 0.1 eV too high for each Sn atom, as our fit to measured intermetallics also finds, with a wide scatter. That changes its energy above the hull only where elemental Sn is a competing phase."], "caution": "Some of these results are doubtful; see the notes after them.", "structure": {"cell": {"a": 4.158, "c": 4.221}, "sites": [["Sc", "1a", 0, 0, 0], ["Zn", "2e", 0, 0.5, 0.5], ["Sn", "1c", 0.5, 0.5, 0]], "relaxed_in": "r²SCAN", "starting_structure": "a calculated one, made by putting other elements into a structure from the Materials Project or the Crystallography Open Database and relaxing it with the learned potential PET-OMat"}, "values": {"formation_energy_with_its_atom_put_in_its_element_eV": 1.37, "the_same_with_no_atom_moved_eV": 2.19, "element_as": "grey Sn (space group Fd-3m)", "change_of_net_moment_muB": 0.0}, "ground_state": {"method": "r²SCAN", "program": "dft", "energy_above_hull_meV_per_atom": 13, "magnetic_order": "none"}, "notes_on_the_results": {"notes": ["The energy with no atom moved is rough, since it adds the gain by relaxing as found on the relaxation's coarser k-points.", "Relaxing moves the nearest atoms: 4 Sc by 0.01 Å inwards on average; 8 Zn by 0.11 to 2.92 Å inwards. One Zn atom moves into the empty site and leaves its own, so the defect is an antisite beside a vacancy of Zn. The distances that shorten by 0.4 Å or more, to under 3.6 Å, are 2 Sc–Zn from 5.11 to 2.92 Å, 1 Zn–Zn from 5.92 to 2.79 Å, 2 Zn–Zn from 4.19 to 2.83 Å and 2 Zn–Zn from 5.14 to 2.83 Å.", "The final run's finer k-points raised the vacancy's energy by 0.13 eV, which is included. A learned potential (PET-OMat) gave DFT its first guess, and found no other low minimum by pushing the atoms around this vacancy. The potential also relaxed nearby atoms of other elements into the empty site. Only its lowest result was a further starting structure for DFT, with one Zn moved in from 3.0 Å away. That led to the lowest form. A form with the site still empty could persist behind a barrier, which wasn't calculated. Such a search can miss a still lower form. Also relaxed: the same site from its first guess, 0.59 eV higher (its largest move is Zn's 0.16 Å).", "The crystal lies above a mixture that has elemental Sn, so Sn's chemical potential in it may be above the element's, which would raise the energy by as much."]}, "run_times": {"this_property": ["The learned potential PET-OMat, relaxations of a supercell with a vacancy (47 atoms, 1 defect position): 24 s on 16 vCPUs (AMD EPYC).", "r²SCAN relaxation in a fixed cell (47 atoms, 3×3×3 k-mesh, 4 steps): 42 s on 16 vCPUs (Intel Xeon).", "r²SCAN single point, 4 runs (47 atoms): from 19 s (3×3×3 k-mesh) to 2.1 min (180 k-points) on 16 vCPUs, summing to 4.3 min.", "r²SCAN single point, 2 runs (4 atoms): 8 s (324 k-points) and 34 s (2,160 k-points) on 4 vCPUs (AMD EPYC).", "r²SCAN relaxation in a fixed cell, 2 runs (3×3×3 k-mesh, 4 steps): 55 s (47 atoms) and 83 s (48 atoms) on 16 vCPUs (Intel Xeon).", "r²SCAN single point, 3 runs (47 atoms): from 3.2 min (3×3×3 k-mesh, spin-polarised) to 4.8 min (180 k-points) on 16 vCPUs (Intel Xeon), summing to 12 min.", "Together these used 5.2 vCPU-hours.", "Its runs, timed or not, include those on the perfect crystal, but not any shared ones behind its element's energy.", "Besides those, the learned potential PET-OMat, relaxations with an atom of another element moved into the empty site: 6 min on 16 vCPUs (Intel Xeon), for 64 vacancies at once."]}}